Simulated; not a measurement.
{"fragment": "Hf(NH2)F2", "formula": "HfH2NF2", "face": "HfN(100)", "about": "Part of a network of reactions for the thermal atomic layer deposition of HfN on itself. The slab was cut from the crystal at rev-vdW-DF2's lattice (a = 4.529 Å), and is 6.9 Å thick, with its lowest 50% of atoms held and Hf and N outermost. In rev-vdW-DF2 it had the lowest surface energy of 6 endings with the film's own formula, of 6 low-index faces that aren't polar, each in its smallest cell. In rev-vdW-DF2's tests of this slab with Cl, CO and an adatom, a finer k-mesh than the energies' moved an energy of adsorption by up to 0.02 eV (1.1%), a wider cell (where the site was the same) by 0.01 eV (0.6%), and more held layers by 0.07 eV (3.0%), where the percentages are of those energies' mean size. Its low work function can bring the program's warning of density in the vacuum, but 7.5 Å more vacuum moved the energies of NH₃, NH₂ and Br by at most 0.001 eV (0.1% of their binding). Vibrations are taken on a rigid slab, so by the reduced mass the stretch of a bond to one of its N, other than H's, can be a quarter or more too low.", "method": "Plane-wave PAW DFT. rev-vdW-DF2 made the structures and vibrations, from starts that learned potentials proposed, and r²SCAN+rVV10, optB88-vdW and RPBE are single points on those structures. optB88-vdW is close kin to rev-vdW-DF2, so their agreement shows little, and RPBE has no dispersion, so it binds large fragments too weakly. A star marks what is adsorbed. Each fragment is alone in its cell on a clean face, where a film that grows is crowded and rough. Energies are electronic, with no zero-point energy unless they say so. The slab is Hf40N40, with its lowest 40 atoms held, in a cell of 1.03 nm² by 25 Å, with a dipole correction. Its k-mesh is 2×2 shifted for structures and 3×3 for energies, which are extrapolated from a Gaussian smearing of 0.2 eV. Each energy had a search for lower electronic states. rev-vdW-DF2's also tested for a magnet, and the other methods have spin only where it found one. Free molecules and solids were relaxed in rev-vdW-DF2 too, in cells and meshes of their own, and each method has one cutoff for them and the slab. Atoms count as bonded within 1.22 times the sum of their covalent radii plus 0.1 Å, and hollows of different stacking aren't told apart. Wavenumbers are with the slab held still, so by the reduced mass the stretch of a bond to one of its atoms is too low, by up to about half where that atom is much the lighter.", "search": "The learned potential PET-MAD relaxed 112 starts, which were made by docking it at random sites. It then tried 64 changes to the lowest. Another learned potential relaxed 144 more starts. DFT relaxed 4 of the proposed structures.", "known_errors": ["Against 9 binding energies of H, O and small molecules on Ru, Rh and Ir, derived from measurements, the mean absolute error was 0.33 eV (29% of the mean size) in rev-vdW-DF2, 0.49 (43%) in r²SCAN+rVV10, 0.33 (29%) in optB88-vdW and 0.29 (25%) in RPBE. In rev-vdW-DF2, all of them were too strong. RPBE's error is mostly that of NH₃ and two alkanes, which it binds too weakly or not at all. In rev-vdW-DF2, 7 differences between them of over 0.2 eV (0.61 on average) were 25% off, and 100% had the right sign. So rev-vdW-DF2 missed our pass mark (0.2 eV and 25%, with differences under 50% off and 85% right in sign). Trends between faces are barely tested. No measured case had a halogen, a precursor or a large ligand, or was on Mo or a compound.", "In all 26 whole reactions that were checked against tabulated enthalpies (of metal halides, carbonyls and RuO₄), all four methods put the way from the gaseous precursor to the film too far uphill, by a mean 1.6 to 1.9 eV a molecule (47% to 57% of the mean size). Their spread doesn't show this error, and how it's shared among the steps is unknown.", "A random 75 early fragments were searched again, about three times as hard and from another seed. In rev-vdW-DF2 that found a state over 0.1 eV lower (3% of a mean formation energy) in 6 of them, by at most 0.8 eV. The larger ones among them had had about 50 to 65 starts on PET-MAD, where later ones have 112."], "formation_energy_eV": {"reaction": "Hf(solid) + 2 HF(g) + NH3(g) → Hf(NH2)F2* + 1.5 H2(g)", "rev-vdW-DF2": -5.88, "r²SCAN+rVV10": -6.52, "optB88-vdW": -6.28, "RPBE": -4.92, "range": "1.60 eV, 27% of their mean size (0.64 eV without RPBE)", "signs": "agree"}, "in_rev-vdW-DF2": {"bonded": "Hf to 4 Hf and 1 N; F to 1 Hf; N to 1 Hf", "bonds_to_the_slab_Å": {"Hf1–N(s)": [2.22], "Hf1–Hf(s)": [3.19, 3.23, 3.26, 3.31], "F3–Hf(s)": [2.14], "N4–Hf(s)": [2.25]}, "own_bonds_Å": {"Hf1–F2": 1.94, "Hf1–F3": 2.1, "Hf1–N4": 2.19, "N4–H5": 1.03, "N4–H6": 1.03}, "bader_charge_e": -0.56, "bader_charges_e": {"Hf1": 1.61, "F2": -0.73, "F3": -0.78, "N4": -1.34, "H5": 0.35, "H6": 0.35}, "work_function_eV": {"clean": 2.87, "with_it": 4.05}, "d_band_centre_of_the_bonded_atoms_when_clean_eV": 1.44, "largest_move_of_a_slab_atom_Å": 0.14, "wavenumbers_cm-1": "21 85 93 111 120 124 131 354 383 408 433 450 576 603 665 1465 3318 3397", "poses_and_their_eV_above_it_on_the_structures_mesh": [["Hf to 4 Hf and 1 N; F to 1 Hf; N to 1 Hf", 0.0], ["Hf to 4 Hf and 1 N; F to 1 Hf; N to 1 Hf", 0.15], ["Hf to 4 Hf and 1 N; F to 1 Hf (×2); N to 1 Hf", 0.19], ["Hf to 4 Hf and 1 N; F to 1 Hf (×2)", 0.34]], "structure_Å": "Hf1 0.00 0.00 2.23; F2 0.14 -0.20 4.15; F3 -1.03 -1.83 2.08; N4 0.87 2.01 2.23; H5 0.26 2.69 2.69; H6 1.76 2.01 2.75; Hf(s) -2.13 1.12 -0.05; Hf(s) 0.99 2.15 -0.01; Hf(s) 2.03 -0.96 -0.04; Hf(s) -1.09 -2.01 -0.06; N(s) -0.05 0.07 0.01"}, "run_times": ["a search for a fragment's poses with the learned potential PET-MAD (86 atoms): 348 s on 16 vCPUs (AMD EPYC).", "relaxations with a learned potential, and not DFT (86 atoms): 26 s on one shared H100.", "rev-vdW-DF2 relaxation of a slab, 5 runs (80 to 86 atoms): 41 to 838 s each on 16 vCPUs (AMD EPYC, Intel Xeon).", "rev-vdW-DF2 single point on a slab, with a search for lower electronic states, 3 runs (80 to 86 atoms): 50 to 2,017 s each on 16 vCPUs (AMD EPYC, Intel Xeon).", "r²SCAN+rVV10 single point on a slab, with a search for lower electronic states, 2 runs (80 to 86 atoms): 185 to 195 s each on 16 vCPUs (AMD EPYC).", "optB88-vdW single point on a slab, with a search for lower electronic states, 2 runs (80 to 86 atoms): 68 to 87 s each on 16 vCPUs (AMD EPYC, Intel Xeon).", "RPBE single point on a slab, with a search for lower electronic states, 2 runs (80 to 86 atoms): 60 to 303 s each on 16 vCPUs (AMD EPYC, Intel Xeon).", "rev-vdW-DF2 force constants of an adsorbate by finite differences in the DFT code (86 atoms): 677 s on 16 vCPUs (AMD EPYC)."]}